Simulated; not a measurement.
{"formula": "CaMg2Bi2", "space_group": "P-3m1", "property": "the gap in a hybrid whose share of exact exchange follows the crystal's screening", "method": {"name": "a dielectric-dependent hybrid, starting from the crystal as relaxed in r²SCAN+rVV10", "program": "dft", "run_in": "DD-r²SCANH with spin–orbit coupling", "in_general": "DD-r²SCANH is r²SCAN with a share 1/ε∞ of exact exchange at every range. Elements beyond Ni bring spin–orbit coupling, except beside some lanthanides. Zero-point motion, narrowing wide gaps by up to 1 eV, is omitted. Allowing for both, over 39 solids (Riemelmoser et al., 2026, Nat. Commun. 17, 8323) its mean error was 0.1 eV for gaps under 4.5 eV and 0.4 above. HSE06 rivals it only below 2 eV. The DFT code gives the permittivity and the levels, and our own scripts find the band edges among them.", "caveats": ["This hybrid has no fitted number, but its authors chose r²SCAN as its base by agreement with measured band gaps, and this crystal may have been among those compared."]}, "structure": {"cell": {"a": 4.735, "c": 7.652}, "sites": [["Ca", "1a", 0, 0, 0], ["Mg", "2d", "1/3", "2/3", 0.3715], ["Bi", "2d", "1/3", "2/3", 0.7591]], "relaxed_in": "r²SCAN+rVV10", "starting_structure": "a measured one from the Crystallography Open Database"}, "values": {"band_gap_by_DD-r²SCANH_in_eV": 0.83, "excess_of_the_least_direct_gap_over_the_band_gap_by_DD-r²SCANH_in_eV": 0.09, "electronic_permittivity_by_r²SCAN": 10.77}, "notes_on_the_results": {"notes": ["The DFT code calculated the crystal as relaxed in r²SCAN+rVV10, with no atom moved, in the dielectric-dependent hybrid DD-r²SCANH, which here is r²SCAN with 9.3% exact exchange at every range.", "That share is the inverse of the electronic permittivity, which by perturbation theory in r²SCAN is 10.8, the mean of the principal values 10.6, 10.6 and 11.1.", "Band gap in DD-r²SCANH, with spin–orbit coupling: 0.83 eV, indirect, from Γ to M. The least direct gap is 0.91 eV, at Γ. Without the coupling the band gap is 1.43 eV."]}, "run_times": {"this_calculation": ["r²SCAN DFPT permittivity and Born charges with their ground state (5 atoms, 196 k-points, 196-point k-mesh for the density and further k-points of its own for the field's response): 2.6 min on 16 vCPUs (Intel Xeon).", "r²SCAN-based global hybrid single point (5 atoms, 144 k-points): 17 s on 16 vCPUs (AMD EPYC).", "r²SCAN+SOC single point with band energies (5 atoms, 75 k-points, with a search for the band edges over many further k-points): 5 s on 16 vCPUs (AMD EPYC).", "r²SCAN-based global hybrid+SOC single point (5 atoms, 144 k-points): 2.3 min on 16 vCPUs (AMD EPYC).", "Together these used 84 vCPU-minutes."]}}